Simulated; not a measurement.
{"formula": "CsLi2I2Cl", "space_group": "Cmcm", "property": "Bader charges", "method": {"name": "r²SCAN+rVV10, with Bader's analysis of the density", "program": "our DFT code", "known_error": "In our tests on over 100 crystals, our DFT code's and VASP's mean charges of an element differed by 0.01 e in the median, and by about 0.3 e at most, in perchlorates, where our DFT code's match a calculation with all the electrons."}, "notes": ["A Bader charge is not an oxidation state: in a salt it's usually smaller, and in an alloy it also counts how the atoms share the space.", "Our own script averages the atoms' charges, and gives any maximum of the density on a bond between two like atoms of a non-metal or metalloid to those atoms.", "The values leave out spin–orbit coupling.", "The remaining notes are on the crystal's structure and ground state.", "The gap of a halide in r²SCAN+rVV10 is typically 25 to 35% too narrow, by our tests.", "With spin–orbit coupling a gap in r²SCAN+rVV10 is usually too narrow, so it needn't be nearer the real one than the gap without."], "values": {"mean_charges_e": {"Cs": 0.84, "Li": 0.89, "I": -0.85, "Cl": -0.93}, "mean_basin_volumes_Å3": {"Cs": 41.6, "Li": 3.8, "I": 57.2, "Cl": 38.9}}, "structure": {"cell": {"a": 10.542, "b": 12.217, "c": 6.287}, "sites": [["Cs", "4c", 0, 0.1651, 0.25], ["Li", "8e", 0.3577, 0, 0], ["I", "8g", 0.2117, 0.8718, 0.25], ["Cl", "4c", 0, 0.5819, 0.25]], "relaxed_in": "r²SCAN+rVV10", "starting_structure": "a calculated one from the Alexandria database"}, "ground_state": {"method": "r²SCAN+rVV10", "program": "our DFT code", "energy_above_hull_meV_per_atom": 28, "magnetic_order": "none"}, "run_times": {"this_property": ["Our DFT code, r²SCAN+rVV10 single point with Bader charges (12 atoms, 90 k-points): 33 s on 4 vCPUs (Intel Xeon)."]}}